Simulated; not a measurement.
{"formula": "Fe3Pt", "space_group": "Cmcm", "property": "magnetocrystalline anisotropy and orbital moments", "method": {"name": "r²SCAN with spin–orbit coupling, in the projected form, by second variation, summed by tetrahedra, without the spins' canting", "program": "dft", "known_error": "On 20 ferromagnetic metals in our tests, given their measured structures and orders, it had the measured easy direction for 16 and the anisotropy constant within a factor of two for 10, but another order can reverse its sign. r²SCAN has no unique form for spins that can tilt. On 60 random magnets with small cells, in the DFT code but with smearing, older PAW data and coarser k-meshes, the spin–orbit part in its multicollinear form, which we trust less, differed from the projected form's by a median of 21%, and had the other sign for 6."}, "notes": ["The anisotropy field is 2K/M, the magnetic hardness is √(K/μ₀M²), and the bound on the energy product is for a coercivity as large as that field.", "With so heavy an element, second variation can be a third off a self-consistent result.", "The anisotropy is for 0 K, and includes the dipolar energy. We haven't tested the orbital moments against measurements.", "An element's sites are numbered as they come in the structure.", "The remaining notes are on the crystal's structure and ground state.", "r²SCAN puts the magnetic metals Cr, Fe and Co too low in energy beside many of their compounds, so one that has been made can seem unstable, most of all where that element is among its competing phases.", "r²SCAN can give a metal moments that are too large, or that the real one lacks, and can choose the wrong order."], "caution": "The crystal's structure or ground state is in some doubt; see the notes after the results.", "values": {"anisotropy_constant_MJ_per_m3": 1.0, "anisotropy_energy_meV_per_magnetic_atom": 0.11, "easy_axis": "b", "hard_axis": "a", "direction_is_clear_of_the_k_point_error": true, "anisotropy_field_T": 1.2, "magnetic_hardness_parameter": 0.55, "bound_on_the_energy_product_kJ_per_m3": 841, "spin_magnetisation_T": 2.06, "orbital_moments_μB": {"spins along b": {"Fe1": 0.063, "Fe2": 0.074, "Pt": 0.122}, "spins along c": {"Fe1": 0.048, "Fe2": 0.071, "Pt": 0.116}}}, "measured": ["Measured on Fe3Pt (Cu3Au type, Pm-3m): saturation moment per atom 2.24 μB (0 K, ordered state).", "Measured on Fe3Pt (Cu3Au (L1_2) type, ordered, Pm-3m): saturation moment per atom 2.2 μB (extrapolated to 0 K, magnetization)."], "structure": {"cell": {"a": 8.234, "b": 6.097, "c": 4.149}, "sites": [["Fe", "4c", 0, 0.1158, 0.25], ["Fe", "8g", 0.2436, 0.3813, 0.25], ["Pt", "4c", 0, 0.651, 0.25]], "relaxed_in": "r²SCAN", "starting_structure": "a calculated one from the Alexandria database"}, "ground_state": {"method": "r²SCAN", "program": "dft", "energy_above_hull_meV_per_atom": 41, "magnetic_order": "ferromagnetic"}, "notes_on_the_results": {"notes": ["Spin–orbit coupling is added to the collinear state by second variation. In r²SCAN the spin moments within atomic spheres are Fe1 3.00, Fe2 3.03, Pt 0.51 μB. The magnetic atoms are taken to be those of Fe1 and Fe2.", "The easiest direction is b. Spins along c cost 0.109 meV per magnetic atom more, and along a, the hardest, 0.287. The barrier between the first two is K = 1.00 MJ/m³, to within about 0.22 from the k-points and how they are summed.", "In meV per magnetic atom, the energy along c less that along b is made of +0.079 from spin–orbit coupling in second variation with smearing, +0.038 from removing the smearing and −0.008 from the dipolar fields between the atoms (without a sample's shape). Half the change in each element's spin–orbit energy is Fe +0.135, Pt −0.061. That splits what two elements cause together equally between them, and would add up to the first part if second order were exact.", "Orbital moments are means over a site's atoms, projected on orthogonalised (Löwdin) atomic orbitals, in second variation, and positive where parallel to the atom's spin.", "The dipolar part is summed over the spin density of the run without spin–orbit coupling. It leaves out each atom's field on itself, taking an atom to be all the points that lie nearest to it.", "In its projected form, r²SCAN sees the spin density only along the direction that is being tested, so a tilt of the spins away from that direction has no exchange field. Symmetry lets the spins cant when they lie along some of these directions. The projected form leaves out the energy of that canting, which can exceed the whole anisotropy, and reverse its sign.", "The finest k-mesh has 11,664 points. The directions' energies are summed on it by tetrahedra, which have no smearing but converge more slowly with the k-mesh. The density, the spin and orbital moments and the elements' shares have a Gaussian smearing of 0.1 eV. The PAW data and the cutoff, of 627 eV, are the defaults of the DFT code.", "The remaining notes are on the crystal's structure and ground state.", "The crystal lies 41 meV per atom above another structure of this formula, one from Alexandria in space group Pm-3n."]}, "run_times": {"this_property": ["r²SCAN single point (8 atoms, 432 k-points, spin-polarised): 32 s on 4 vCPUs (Intel Xeon).", "NumPy and SciPy, dipolar sum over the spin density: 3 s on 4 vCPUs (Intel Xeon).", "r²SCAN single point with force-theorem magnetic anisotropy, continued from the converged state, 2 runs (8 atoms, 432 k-points, spin-polarised): 5.8 min (3,456-point k-mesh for the non-self-consistent bands) and 14 min (11,664-point k-mesh for the non-self-consistent bands) on 4 vCPUs (Intel Xeon).", "Together these used 81 vCPU-minutes."]}}